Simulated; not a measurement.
{"series": "RuO(dmbd)* → Ru(dmbd)* + O* (dmbd is 2,3-dimethylbutadiene, C6H10), on the clean faces of conductors", "what_changes": "the face", "about": "These values are gathered from the members' own records, and the series may have further members that aren't given here. A pair of members is compared in the methods that have both. The methods disagree on it if two put it in opposite orders, each by more than any stated margin, and it's otherwise too close to tell if one is within that margin. Signs are counted likewise. A percentage is null where the mean size is within the margin. Agreement between methods doesn't show that they're right.", "quantities": [{"quantity": "the reaction's energy, in eV", "methods_and_checks": ["Plane-wave PAW DFT. rev-vdW-DF2 made the structures and vibrations, from starts that learned potentials proposed, and r²SCAN+rVV10, optB88-vdW and RPBE are single points on those structures. optB88-vdW is close kin to rev-vdW-DF2, so their agreement shows little, and RPBE has no dispersion, so it binds large fragments too weakly. A star marks what is adsorbed. Each fragment is alone in its cell on a clean face, where a film that grows is crowded and rough. Energies are electronic, with no zero-point energy unless they say so. Against 9 binding energies of H, O and small molecules on Ru, Rh and Ir, derived from measurements, the mean absolute error was 0.33 eV (29% of the mean size) in rev-vdW-DF2, 0.49 (43%) in r²SCAN+rVV10, 0.33 (29%) in optB88-vdW and 0.29 (25%) in RPBE. In rev-vdW-DF2, all of them were too strong. RPBE's error is mostly that of NH₃ and two alkanes, which it binds too weakly or not at all. In rev-vdW-DF2, 7 differences between them of over 0.2 eV (0.61 on average) were 25% off, and 100% had the right sign. So rev-vdW-DF2 missed our pass mark (0.2 eV and 25%, with differences under 50% off and 85% right in sign). Trends between faces are barely tested. No measured case had a halogen, a precursor or a large ligand, or was on Mo or a compound. In all 26 whole reactions that were checked against tabulated enthalpies (of metal halides, carbonyls and RuO₄), all four methods put the way from the gaseous precursor to the film too far uphill, by a mean 1.6 to 1.9 eV a molecule (47% to 57% of the mean size). Their spread doesn't show this error, and how it's shared among the steps is unknown."], "members": [{"member": "Ru(0001)", "rev-vdW-DF2": -0.6, "r²SCAN+rVV10": -0.63, "optB88-vdW": -0.59, "RPBE": -0.73}, {"member": "Ru(10-11)", "rev-vdW-DF2": -0.08, "r²SCAN+rVV10": -0.06, "optB88-vdW": -0.15, "RPBE": -0.32}, {"member": "Ru(10-15)", "rev-vdW-DF2": -0.42, "r²SCAN+rVV10": -0.49, "optB88-vdW": -0.47, "RPBE": -0.51}], "agreement": {"margin": 0.05, "all methods but RPBE": {"on_each_member's_sign": {"agree": 3, "disagree": 0}, "on_each_pair's_order": {"agree": 3, "disagree": 0}}, "all methods": {"on_each_member's_sign": {"agree": 3, "disagree": 0}, "on_each_pair's_order": {"agree": 3, "disagree": 0}}, "r²SCAN+rVV10 against rev-vdW-DF2": {"on_each_member's_sign": {"agree": 3, "disagree": 0}, "on_each_pair's_order": {"agree": 3, "disagree": 0}, "mean_difference": -0.0267, "mean_absolute_difference_as_percent_of_the_mean_size": 10.9, "mean_absolute_difference_in_changes_between_members_as_percent_of_their_mean_size": 17.3}, "optB88-vdW against rev-vdW-DF2": {"on_each_member's_sign": {"agree": 3, "disagree": 0}, "on_each_pair's_order": {"agree": 3, "disagree": 0}, "mean_difference": -0.0367, "mean_absolute_difference_as_percent_of_the_mean_size": 11.8, "mean_absolute_difference_in_changes_between_members_as_percent_of_their_mean_size": 15.4}, "RPBE against rev-vdW-DF2": {"on_each_member's_sign": {"agree": 3, "disagree": 0}, "on_each_pair's_order": {"agree": 3, "disagree": 0}, "mean_difference": -0.153, "mean_absolute_difference_as_percent_of_the_mean_size": 41.8, "mean_absolute_difference_in_changes_between_members_as_percent_of_their_mean_size": 28.8}}}, {"quantity": "the barrier, as the rise from the reactants to the highest of them, the top and the products, in eV", "methods_and_checks": ["Plane-wave PAW DFT. rev-vdW-DF2 made the structures and vibrations, from starts that learned potentials proposed, and r²SCAN+rVV10, optB88-vdW and RPBE are single points on those structures. optB88-vdW is close kin to rev-vdW-DF2, so their agreement shows little, and RPBE has no dispersion, so it binds large fragments too weakly. A star marks what is adsorbed. Each fragment is alone in its cell on a clean face, where a film that grows is crowded and rough. Energies are electronic, with no zero-point energy unless they say so. Against 15 barriers of small molecules on Ru, Rh, Ir and NiAl, derived from measurements (three are those of functionals that match molecular beams, one of them RPBE), the mean absolute error was 0.41 eV (46% of the mean size) in rev-vdW-DF2, 0.50 (55%) in r²SCAN+rVV10, 0.35 (39%) in optB88-vdW and 0.16 (18%) in RPBE. On average rev-vdW-DF2 put the 7 from the gas 0.56 eV (77%) too low, the 5 splittings on the surface 0.29 eV (31%) too low and the 3 recombinations 0.28 eV (22%) too high. In rev-vdW-DF2, 29 differences between them of over 0.2 eV (0.87 on average) were 58% off, and 86% had the right sign. So rev-vdW-DF2 missed our pass mark (0.2 eV and 25%, with differences under 50% off and 85% right in sign). RPBE met it. Trends between faces are barely tested. No measured case had a halogen, a precursor or a large ligand, or was on Mo or a silicide. In all 26 whole reactions that were checked against tabulated enthalpies (of metal halides, carbonyls and RuO₄), all four methods put the way from the gaseous precursor to the film too far uphill, by a mean 1.6 to 1.9 eV a molecule (47% to 57% of the mean size). Their spread doesn't show this error, and how it's shared among the steps is unknown."], "members": [{"member": "Ru(0001)", "rev-vdW-DF2": 0.1, "r²SCAN+rVV10": 0.14, "optB88-vdW": 0.1, "RPBE": 0.02}, {"member": "Ru(10-11)", "rev-vdW-DF2": 0.2, "r²SCAN+rVV10": 0.17, "optB88-vdW": 0.21, "RPBE": 0.06}, {"member": "Ru(10-15)", "rev-vdW-DF2": 0.43, "r²SCAN+rVV10": 0.46, "optB88-vdW": 0.36, "RPBE": 0.35}], "agreement": {"margin": 0.05, "all methods but RPBE": {"on_each_member's_sign": {"agree": 3, "disagree": 0}, "on_each_pair's_order": {"agree": 2, "disagree": 0, "too_close_to_tell": 1}}, "all methods": {"on_each_member's_sign": {"agree": 2, "disagree": 0, "too_close_to_tell": 1}, "on_each_pair's_order": {"agree": 2, "disagree": 0, "too_close_to_tell": 1}}, "r²SCAN+rVV10 against rev-vdW-DF2": {"on_each_member's_sign": {"agree": 3, "disagree": 0}, "on_each_pair's_order": {"agree": 2, "disagree": 0, "too_close_to_tell": 1}, "mean_difference": 0.0133, "mean_absolute_difference_as_percent_of_the_mean_size": 13.7, "mean_absolute_difference_in_changes_between_members_as_percent_of_their_mean_size": 21.2}, "optB88-vdW against rev-vdW-DF2": {"on_each_member's_sign": {"agree": 3, "disagree": 0}, "on_each_pair's_order": {"agree": 3, "disagree": 0}, "mean_difference": -0.02, "mean_absolute_difference_as_percent_of_the_mean_size": 11.0, "mean_absolute_difference_in_changes_between_members_as_percent_of_their_mean_size": 24.2}, "RPBE against rev-vdW-DF2": {"on_each_member's_sign": {"agree": 2, "disagree": 0, "too_close_to_tell": 1}, "on_each_pair's_order": {"agree": 2, "disagree": 0, "too_close_to_tell": 1}, "mean_difference": -0.1, "mean_absolute_difference_as_percent_of_the_mean_size": 41.1, "mean_absolute_difference_in_changes_between_members_as_percent_of_their_mean_size": 18.2}}}]}